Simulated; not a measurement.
{"material": "amorphous Si₇₂Al₂₈ oxide", "family": "silicate glasses and oxynitrides", "design": {"base": "Si", "second": "Al", "second_percent": 28, "third": null, "third_percent": 0, "fourth": null, "fourth_percent": 0, "nitrogen": 0}, "nominal_atomic_percent": {"Al": 9.79, "O": 65.03, "Si": 25.17}, "method": "One cell of this glass, which learned potentials quenched from the melt and DFT then relaxed. One cell's values scatter about the glass's. Springs kept the hot anions from pairing. So fast a quench leaves more disorder than a real glass has, and the composition may really crystallise or unmix. VASP then calculated the cells in r²SCAN+rVV10 at one k-point, without spin. A cell counts as relaxed if no force is over 0.15 eV/Å. A learned potential proposes how the ions follow a strain or a field, and directions in which it slides are pinned. That can leave one cell's modulus a fifth too high. The moduli are Voigt's averages, an upper bound. Neighbours are counted within 1.32 times the cation's usual distance to its three nearest anions, and their means are over the cations. The mean bond length averages each kind of bond's median. The formation energy is from the elements' crystals and molecules, whose runs had their own cutoff and k-meshes, with no correction. The electrons' responses are plain r²SCAN's. The spectrum is of independent electrons on a finer mesh, with the empty bands raised by HSE06's shift. Tauc's line is fitted where α is 30,000 to 200,000 per cm, and no gap is given where it ends well below the cells' lowest transitions. The index is at 633 nm, from ε∞ in a finite field, with that spectrum's dispersion.", "check_against_measurements": {"summary": "Against measurements on dense films and bulk glasses of oxides and oxynitrides, this method's mean error, and its root-mean-square error in a change, were: density 1% low and 5% (45 cases); Young's modulus 18% low and 21% (29 cases); index 1% high and 3% (34 cases); dielectric constant κ 3% low and 37% (76 cases); Tauc gap 13% low and 23% (31 cases, and 1 with no value). Over amorphous materials of all sorts, they were 1% high and 2% for 50 bond lengths, and 1% high and 13% for 53 coordination numbers. No formation energy or thermal conductivity was compared.", "properties": {"density": {"bar": "met", "least_change_taken_as_resolved": "12%"}, "Young's modulus": {"bar": "missed, with an error in a change of 21% (23% among films), against a bar of 11% and 64% for predicting no change", "least_change_taken_as_resolved": "26%"}, "refractive index": {"bar": "missed, with an error in a change of 4.1% among films, against a bar of 3.5% and 19% for predicting no change", "least_change_taken_as_resolved": "7%"}, "dielectric constant κ": {"bar": "missed, with an error in a change of 37% (45% among films), against a bar of 15% and 90% for predicting no change", "least_change_taken_as_resolved": "57%"}, "Tauc gap": {"bar": "missed, with an error in a change of 23%, against a bar of 9% and 39% for predicting no change", "least_change_taken_as_resolved": "26%"}, "mean bond length": {"bar": "missed, with an error in a change of 2.7% among films, against a bar of 2% and 22% for predicting no change", "least_change_taken_as_resolved": "4%"}, "mean coordination number": {"bar": "missed, with an error in a change of 13% (15% among films), against a bar of 10% and 69% for predicting no change", "least_change_taken_as_resolved": "17%"}}}, "atoms_in_the_cell": {"Al": 10, "O": 65, "Si": 25}, "density_g_per_cm3": 2.297, "youngs_modulus_gpa": 68.323, "mean_coordination": 4.086, "mean_bond_length_angstrom": 1.67, "formation_energy_ev_per_atom": -3.01, "bulk_modulus_gpa": 47.332, "shear_modulus_gpa": 27.125, "failures": [], "structure_from_the_learned_potential": {"cubic_cell_side_angstrom": 11.317, "positions_angstrom": {"Al": [[6.131, 6.205, 7.522], [6.563, 1.154, 9.495], [0.423, 5.335, 0.636], [9.97, 4.379, 10.036], [4.965, 5.101, 2.118], [10.619, 1.224, 5.222], [6.439, 6.02, 0.323], [3.369, 2.262, 7.511], [8.78, 5.351, 7.726], [0.261, 3.625, 3.453]], "O": [[2.992, 1.386, 3.407], [9.691, 0.862, 3.457], [3.147, 2.502, 5.823], [1.984, 9.368, 0.274], [2.083, 3.848, 3.869], [1.098, 6.847, 0.296], [9.668, 3.82, 8.286], [4.635, 9.166, 0.598], [3.65, 10.592, 9.949], [7.529, 2.147, 8.07], [0.754, 5.093, 2.358], [4.113, 9.443, 7.551], [9.901, 1.487, 9.225], [10.032, 5.041, 0.58], [3.103, 3.48, 10.738], [8.755, 3.008, 2.06], [2.982, 8.811, 5.161], [9.006, 8.583, 9.705], [7.55, 5.224, 1.362], [9.345, 5.975, 9.36], [9.795, 9.471, 3.487], [5.834, 5.931, 5.852], [4.398, 2.509, 1.482], [3.336, 0.578, 7.729], [3.378, 0.092, 1.146], [9.839, 1.048, 0.681], [7.495, 10.732, 4.353], [0.874, 8.468, 3.48], [11.132, 10.982, 5.603], [5.398, 0.437, 2.825], [5.861, 9.134, 2.915], [0.533, 4.246, 10.403], [0.353, 8.431, 9.686], [9.498, 5.78, 6.266], [0.691, 2.134, 4.66], [2.739, 7.263, 7.256], [10.343, 9.865, 7.882], [2.908, 7.733, 9.863], [5.545, 2.231, 10.421], [3.284, 5.288, 1.952], [5.291, 4.61, 0.37], [5.466, 4.532, 3.62], [8.571, 3.531, 10.752], [10.359, 10.585, 10.421], [2.005, 2.898, 8.426], [7.075, 4.663, 7.903], [10.263, 4.241, 4.308], [7.846, 0.436, 10.375], [6.689, 3.405, 5.703], [5.771, 11.259, 8.593], [7.872, 5.333, 4.261], [7.659, 7.044, 7.919], [2.288, 6.428, 4.19], [10.026, 6.848, 3.87], [3.409, 8.201, 2.673], [7.852, 10.753, 2.034], [0.01, 2.521, 2.159], [4.842, 6.403, 8.615], [1.492, 9.603, 7.14], [5.465, 6.838, 1.617], [4.999, 2.939, 7.782], [7.072, 7.02, 10.469], [2.41, 5.38, 9.019], [9.652, 1.862, 6.491], [10.863, 8.439, 5.739]], "Si": [[8.649, 4.171, 0.925], [2.378, 8.032, 3.898], [8.245, 7.233, 9.432], [9.25, 2.258, 7.972], [2.215, 5.282, 3.084], [6.465, 3.246, 7.3], [1.562, 8.071, 10.705], [6.504, 10.609, 3.011], [2.016, 3.945, 9.605], [4.245, 10.82, 8.443], [3.272, 6.686, 8.677], [9.42, 5.552, 4.691], [2.846, 8.806, 6.784], [10.388, 9.356, 9.409], [3.402, 10.141, 0.127], [9.414, 0.571, 10.512], [4.839, 8.329, 1.953], [2.333, 2.33, 4.528], [9.897, 1.859, 2.031], [6.452, 4.822, 4.849], [4.591, 3.142, 11.289], [11.3, 9.749, 6.594], [8.821, 10.716, 3.363], [4.042, 1.098, 2.206], [10.708, 8.281, 4.142]]}}, "structure_relaxed_by_dft": {"cubic_cell_side_angstrom": 11.329, "positions_angstrom": {"Al": [[6.141, 6.22, 7.523], [6.569, 1.165, 9.493], [0.418, 5.346, 0.641], [9.98, 4.388, 10.054], [4.976, 5.101, 2.118], [10.618, 1.239, 5.218], [6.447, 6.035, 0.33], [3.366, 2.271, 7.525], [8.783, 5.359, 7.744], [0.27, 3.621, 3.448]], "O": [[3.009, 1.396, 3.407], [9.706, 0.865, 3.455], [3.137, 2.506, 5.837], [2.0, 9.38, 0.284], [2.086, 3.845, 3.871], [1.095, 6.854, 0.295], [9.664, 3.826, 8.306], [4.65, 9.168, 0.607], [3.674, 10.595, 9.965], [7.53, 2.156, 8.08], [0.761, 5.089, 2.356], [4.105, 9.465, 7.555], [9.901, 1.483, 9.229], [10.043, 5.041, 0.584], [3.106, 3.486, 10.762], [8.762, 3.013, 2.071], [2.979, 8.811, 5.171], [9.033, 8.582, 9.721], [7.555, 5.232, 1.365], [9.349, 5.978, 9.377], [9.812, 9.477, 3.488], [5.864, 5.931, 5.852], [4.425, 2.514, 1.482], [3.33, 0.591, 7.763], [3.402, 0.094, 1.148], [9.829, 1.056, 0.678], [7.518, 10.753, 4.366], [0.878, 8.462, 3.482], [11.105, 11.005, 5.612], [5.415, 0.436, 2.833], [5.876, 9.142, 2.931], [0.534, 4.256, 10.42], [0.367, 8.457, 9.7], [9.496, 5.767, 6.274], [0.692, 2.124, 4.649], [2.711, 7.284, 7.279], [10.347, 9.874, 7.895], [2.916, 7.74, 9.883], [5.546, 2.24, 10.415], [3.294, 5.282, 1.952], [5.3, 4.623, 0.363], [5.475, 4.526, 3.621], [8.58, 3.536, 10.768], [10.364, 10.602, 10.433], [2.009, 2.908, 8.443], [7.074, 4.671, 7.912], [10.294, 4.241, 4.315], [7.842, 0.436, 10.379], [6.706, 3.405, 5.711], [5.777, 11.288, 8.577], [7.895, 5.315, 4.25], [7.672, 7.046, 7.93], [2.297, 6.423, 4.193], [10.039, 6.851, 3.884], [3.422, 8.207, 2.684], [7.867, 10.752, 2.036], [0.006, 2.528, 2.147], [4.839, 6.417, 8.601], [1.486, 9.639, 7.134], [5.47, 6.84, 1.627], [4.994, 2.953, 7.783], [7.072, 7.027, 10.478], [2.419, 5.386, 9.042], [9.658, 1.884, 6.492], [10.879, 8.454, 5.744]], "Si": [[8.656, 4.177, 0.932], [2.384, 8.03, 3.903], [8.253, 7.243, 9.448], [9.254, 2.265, 7.98], [2.224, 5.278, 3.083], [6.467, 3.252, 7.306], [1.569, 8.086, 10.726], [6.522, 10.62, 3.026], [2.02, 3.952, 9.628], [4.249, 10.837, 8.455], [3.268, 6.698, 8.689], [9.437, 5.547, 4.695], [2.835, 8.825, 6.794], [10.407, 9.371, 9.423], [3.422, 10.151, 0.134], [9.412, 0.571, 10.522], [4.854, 8.336, 1.966], [2.336, 2.329, 4.532], [9.905, 1.862, 2.029], [6.471, 4.818, 4.844], [4.602, 3.151, 11.301], [11.3, 9.773, 6.6], [8.84, 10.727, 3.368], [4.062, 1.103, 2.21], [10.723, 8.286, 4.145]]}}, "run_times": ["melt and quench on the learned potential PET-MAD-S 1.6, 6 runs (100 to 103 atoms): 3,475 to 5,399 s each on 4 vCPUs (Intel Xeon).", "r²SCAN+rVV10 relaxation in VASP, 6 runs (100 to 103 atoms): 189 to 443 s each on 16 vCPUs (AMD EPYC, Intel Xeon).", "r²SCAN response to a field in VASP, 4 runs (100 to 103 atoms): 688 to 1,279 s each on 16 vCPUs (AMD EPYC, Intel Xeon).", "r²SCAN response to a field in VASP (again, by damped steps, as the Born charges had missed their sum rule), 2 runs (100 to 103 atoms): 985 to 1,087 s each on 16 vCPUs (Intel Xeon).", "r²SCAN+rVV10 force constants in VASP, 4 runs (100 to 103 atoms): 359 to 491 s each on 16 vCPUs (Intel Xeon).", "r²SCAN+rVV10 elastic constants in VASP, 6 runs (100 to 103 atoms): 582 to 829 s each on 16 vCPUs (AMD EPYC, Intel Xeon).", "HSE06 levels in VASP, 4 runs (100 to 103 atoms): 112 to 177 s each on 16 vCPUs (AMD EPYC, Intel Xeon).", "r²SCAN optical spectrum in VASP, 4 runs (100 to 103 atoms): 331 to 658 s each on 16 vCPUs (AMD EPYC, Intel Xeon)."]}